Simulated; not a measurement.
{"formula": "Li2BaSb2", "space_group": "I4/mmm", "property": "Mössbauer parameters", "of": {"nucleus": "121Sb"}, "method": {"name": "r²SCAN+rVV10", "program": "dft", "known_error": "In our tests its isomer shifts missed 16 measured ones by 0.5 mm/s on average, and its quadrupole couplings missed 83 measured ones of various elements, three of them Sb's, by 10% in the median."}, "notes": ["The parameters are for atoms at rest. Velocities are for the γ ray of 37.13 keV. The coupling is eQVzz, for the ground level's tabulated quadrupole moment Q of −543 mb (Stone, IAEA, INDC(NDS)-0833, 2021).", "The isomer shift is against InSb, from the density at the nucleus by a straight line that is fitted to the measured shifts of 16 sites. In our tests that line put InSb itself at +0.47 mm/s, and not at zero. How well it ranks similar crystals hasn't been tested.", "Spin–orbit coupling is left out, which can move the gradients at and beside Sb. In our tests it moved some heavy elements' by next to nothing, and Bi's in Bi₂Se₃ by over half."], "caution": "The crystal's structure or ground state is in some doubt; see the notes after the results.", "structure": {"cell": {"a": 4.795, "c": 11.654}, "sites": [["Li", "4d", 0, 0.5, 0.25], ["Ba", "2a", 0, 0, 0], ["Sb", "4e", 0, 0, 0.3769]], "relaxed_in": "r²SCAN+rVV10", "starting_structure": "a calculated one from the Open Quantum Materials Database"}, "values": {"sites": {"Sb": {"isomer_shift_mm_per_s": 0.88, "quadrupole_coupling_mm_per_s": -19.51, "Vzz_1e21_V_per_m2": 44.5, "asymmetry": 0, "Vzz_axis": "along c (towards a neighbouring Sb)"}}}, "ground_state": {"method": "r²SCAN+rVV10", "program": "dft", "energy_above_hull_meV_per_atom": 0, "magnetic_order": "none"}, "notes_on_the_results": {"notes": ["By Löwdin's projections, Sb's valence shell holds 1.60 s and 4.06 p electrons, of which the p orbital along the axis of Vzz holds 1.00 electrons, and the two across it 1.53 each on average. These counts move charge from anions to cations, so they compare only between sites with like neighbours, and to about 0.03 electron. In our tests such counts followed large changes of a gradient, but not always those of about 10%. In a few test crystals an s electron was worth about −19 mm/s of shift, and a p electron +1.", "The remaining notes are on the crystal's structure and ground state.", "In r²SCAN+rVV10, a gap as narrow as this crystal's is often half the real one, or less."]}, "run_times": {"this_property": ["r²SCAN+rVV10 single point with electric field gradients (5 atoms, 864 k-points): 24 s on 4 vCPUs (Intel Xeon).", "r²SCAN+rVV10 single point (5 atoms, 864 k-points): 24 s on 4 vCPUs (Intel Xeon).", "Together these used 3.2 vCPU-minutes."]}}